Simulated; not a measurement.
{"material": "amorphous SiO₂/largely crystalline HfO₂ with an oxide layer of 75% Sc and 25% Ba", "family": "dipole layers between amorphous silica and largely crystalline hafnia", "design": {"dopant": "Ba", "codopant": "Sc", "share": 75}, "added_cations_1e14_per_cm2": {"Ba": 1.81, "Sc": 5.44}, "method": "Learned potentials made this structure. NEP89 quenched the two films, and PET-MAD relaxed them, and then, with every mass set to 25 u, melted the middle of the stack at 5000 K, held it at 3200 K for 4.5 ps, cooled it to 1400 K in 9 ps and then to 100 K, and relaxed it. r²SCAN at 500 eV (PAW, Γ point, dipole correction) then relaxed it for up to 12 steps, towards 0.12 eV/Å. Atoms tagged 0 stayed where the potentials put them, and those tagged 2 moved as one body. The undoped stacks' and crystalline oxides' values were calculated beforehand in the DFT code, with the same PAW files. A threshold shift is the vacuum step of a blank, which is the same stack with a layer of HfO₂, less this stack's.", "check_against_measurements": "This method missed its check: for six elements, differences between mean shifts were 0.32 V off, where 0.25 was allowed and predicting no change gives 0.44. That supports a large change's direction, and not its size. The other quantities are unchecked. No measured shift was compared for Ba. Measured with Sc alone, in other stacks: −0.05 V for a whole film of its oxide, with fixed charge taken out (Adachi et al., ECS Transactions 11(4), 157, 2007).", "limits": "There is no silicon channel, gate metal or fixed charge, and the layer was put at the interface by hand. The potentials have no explicit long-range electrostatics. PET-MAD's energies favour large dipoles more than r²SCAN's do, so it probably exaggerates differences between layers. The slab's free faces can set its gap. The melt's height is fixed by an assumed volume for each oxide, which the added thickness mostly repeats.", "note": "This is one small glass. Its step scatters from glass to glass by 0.6 to 1.2 V, depending on the layer, so only the mean of many is a prediction. A state's shares are as the DFT code divides it among the atoms, and another division would give other shares.", "zero_of_the_shifts": "The blank only adds HfO₂ to HfO₂, which should shift nothing, yet its vacuum step lies 0.26 ± 0.05 V from that of the stack with no layer, for an unknown cause. So the zero of these shifts is unsure by about that much, and those from the blank were mostly more negative than the measured ones.", "threshold_shift_of_all_cells_V": {"mean": -0.555, "standard_error": 0.081, "cells": 128, "mean_from_the_stack_with_no_layer": -0.291}, "r2SCAN": {"vacuum_step_hafnia_less_silica_eV": -1.465, "slab_gap_eV": 4.2, "highest_filled_state_shares": {"Si": 0.01, "O": 0.94, "Hf": 0.01, "Ba": 0.0, "Sc": 0.03}, "lowest_empty_state_shares": {"Si": 0.0, "O": 0.39, "Hf": 0.61, "Ba": 0.0, "Sc": 0.0}, "threshold_shift_V": -0.51, "largest_force_left_eV_per_angstrom": 0.094, "dopants": {"Ba": {"effective_coordination_number": 7.86, "oxygen_bond_angstrom": 2.906, "share_of_its_oxygens_on_Si": 0.83, "share_of_its_oxygens_on_Hf": 0.17}, "Sc": {"effective_coordination_number": 4.34, "oxygen_bond_angstrom": 2.056, "share_of_its_oxygens_on_Si": 0.67, "share_of_its_oxygens_on_Hf": 0.29}}, "Si_O_Si_bridges": 40, "oxygens_on_one_Si": 16, "O_O_bonds": 0}, "structure_from_the_learned_potentials": {"cell_angstrom": [10.5, 10.5, 29.0], "elements": "Si Si O O O Si O Si Si O O Si O O Si O O O O O O Si O O Si Si Si Si O O O Si O O O O Si O Si O O O O O Si O O O Si O O Si O Si O O Si O O O Si O Si O O O O O Si O Si O O O O Hf O Hf O Hf O O Hf O Hf Hf O O Hf O O O Hf O Hf O Hf O O O Hf O Hf O Hf Hf O Hf O O O O O O O O O O O O Hf O O O O Hf Hf O O Hf O O O Hf Hf Hf O Hf O O Hf O O O Ba O Sc O Sc Sc O Sc O Sc O O O O Ba O O O Sc", "tags": "0110110001000111101101101011110110011101111111001001001110100000110001002121111122221222211212122111112211122121112121212212121212222122211122111111111111111111111", "positions_angstrom": [[5.265, 9.789, 6.223], [7.661, 5.72, 9.316], [3.068, 4.064, 14.455], [4.364, 3.748, 6.628], [8.853, 5.265, 10.452], [3.089, 5.49, 13.68], [2.082, 4.79, 7.278], [4.171, 7.804, 8.236], [0.012, 1.104, 6.95], [3.052, 2.526, 11.615], [4.382, 6.175, 7.955], [0.307, 8.926, 5.958], [2.952, 1.602, 7.433], [8.045, 1.963, 12.656], [9.314, 8.491, 11.429], [6.433, 3.963, 13.619], [5.196, 7.834, 12.023], [5.263, 8.869, 7.6], [9.992, 3.088, 11.329], [9.244, 9.988, 12.038], [6.665, 4.502, 8.748], [3.902, 8.609, 11.373], [1.777, 2.92, 9.169], [0.81, 10.486, 6.061], [1.312, 7.729, 13.016], [8.231, 9.89, 6.195], [7.335, 8.152, 15.39], [6.623, 7.944, 11.212], [2.604, 7.986, 12.092], [1.353, 0.617, 12.198], [0.596, 0.721, 8.448], [6.613, 2.74, 12.523], [0.7, 2.855, 13.907], [3.448, 6.298, 5.587], [4.139, 8.991, 5.297], [8.019, 7.611, 12.037], [2.752, 0.898, 11.512], [6.282, 3.227, 11.009], [2.056, 1.378, 8.766], [3.854, 10.184, 11.903], [9.34, 8.307, 9.803], [1.012, 8.772, 14.158], [6.65, 6.797, 10.048], [5.639, 1.537, 13.027], [10.306, 4.31, 10.37], [3.507, 5.096, 12.172], [1.498, 8.148, 5.167], [10.365, 4.466, 8.754], [2.016, 2.831, 14.845], [6.758, 9.815, 5.536], [2.825, 8.132, 7.378], [5.564, 3.605, 9.6], [8.307, 6.558, 8.047], [2.994, 7.885, 5.77], [3.941, 8.226, 9.792], [2.784, 0.571, 9.905], [2.904, 4.082, 11.053], [8.932, 0.849, 6.586], [0.01, 7.537, 12.051], [9.318, 9.075, 5.269], [3.603, 5.219, 6.848], [0.397, 2.699, 6.839], [4.455, 2.186, 7.234], [5.073, 0.924, 6.397], [4.074, 4.227, 9.89], [1.372, 4.76, 10.85], [5.297, 2.321, 8.633], [10.45, 8.149, 7.376], [1.056, 3.74, 7.948], [6.729, 9.528, 10.964], [9.045, 8.014, 8.206], [8.076, 9.159, 7.628], [2.083, 5.719, 23.773], [7.476, 6.596, 14.88], [9.078, 5.719, 23.77], [9.021, 8.474, 18.416], [7.37, 7.251, 18.171], [3.799, 6.08, 19.716], [10.221, 10.174, 17.918], [7.412, 0.709, 19.633], [9.072, 2.909, 23.829], [2.077, 0.468, 23.779], [0.33, 1.76, 23.407], [0.334, 0.507, 21.824], [9.195, 3.329, 18.684], [9.085, 9.598, 22.31], [9.083, 0.47, 23.781], [0.329, 3.233, 22.021], [3.831, 7.008, 23.406], [9.473, 0.634, 15.026], [8.734, 8.622, 16.199], [5.58, 8.158, 23.833], [7.33, 5.919, 19.71], [5.576, 0.468, 23.766], [2.235, 8.677, 18.33], [7.338, 0.501, 21.823], [2.081, 4.346, 22.302], [9.07, 4.597, 20.24], [2.063, 4.643, 20.132], [4.088, 9.941, 18.137], [5.403, 3.548, 18.297], [5.673, 9.87, 20.156], [9.076, 4.344, 22.304], [7.316, 5.755, 21.823], [0.377, 6.121, 19.72], [4.063, 0.683, 19.649], [0.184, 4.767, 18.2], [5.574, 4.348, 22.306], [2.083, 2.91, 23.83], [0.385, 7.625, 18.202], [2.081, 8.161, 23.831], [2.059, 10.17, 19.901], [0.61, 2.288, 18.81], [3.521, 2.296, 18.588], [7.335, 8.479, 22.021], [5.486, 3.866, 16.259], [5.576, 5.716, 23.784], [9.037, 9.758, 20.147], [3.818, 0.499, 21.818], [1.922, 9.381, 16.554], [5.581, 9.59, 22.302], [5.573, 2.909, 23.83], [2.114, 7.228, 19.98], [3.832, 8.475, 22.013], [7.359, 4.386, 18.334], [3.826, 1.759, 23.399], [2.011, 3.64, 18.208], [3.828, 3.223, 22.005], [5.493, 4.604, 20.107], [7.33, 7.008, 23.407], [0.334, 8.479, 22.011], [0.335, 5.756, 21.818], [7.323, 3.229, 22.011], [0.139, 0.584, 19.664], [0.333, 7.012, 23.401], [2.082, 9.596, 22.304], [3.835, 5.752, 21.822], [5.647, 8.481, 18.348], [9.024, 1.868, 20.132], [7.311, 9.866, 18.104], [7.326, 1.762, 23.402], [9.086, 8.158, 23.833], [3.824, 7.458, 18.088], [9.084, 7.082, 19.953], [3.937, 9.504, 14.983], [5.954, 8.26, 16.279], [5.005, 2.351, 14.866], [3.771, 4.807, 18.128], [7.84, 0.538, 16.296], [10.183, 1.52, 12.764], [4.234, 6.36, 14.402], [7.281, 10.478, 12.645], [7.13, 9.31, 14.253], [0.094, 9.661, 15.731], [1.608, 3.201, 16.354], [3.094, 1.596, 14.82], [8.066, 1.853, 17.803], [5.582, 7.124, 19.907], [9.32, 5.267, 13.311], [1.596, 6.222, 13.678], [5.792, 1.879, 19.474], [6.007, 1.031, 15.795], [5.857, 5.395, 15.0]]}, "structure_after_r2SCAN": {"cell_angstrom": [10.5, 10.5, 29.0], "elements": "Si Si O O O Si O Si Si O O Si O O Si O O O O O O Si O O Si Si Si Si O O O Si O O O O Si O Si O O O O O Si O O O Si O O Si O Si O O Si O O O Si O Si O O O O O Si O Si O O O O Hf O Hf O Hf O O Hf O Hf Hf O O Hf O O O Hf O Hf O Hf O O O Hf O Hf O Hf Hf O Hf O O O O O O O O O O O O Hf O O O O Hf Hf O O Hf O O O Hf Hf Hf O Hf O O Hf O O O Ba O Sc O Sc Sc O Sc O Sc O O O O Ba O O O Sc", "tags": "0110110001000111101101101011110110011101111111001001001110100000110001002121111122221222211212122111112211122121112121212212121212222122211122111111111111111111111", "positions_angstrom": [[5.265, 9.789, 6.223], [7.646, 5.721, 9.306], [2.944, 3.987, 14.371], [4.364, 3.748, 6.628], [8.826, 5.26, 10.437], [2.992, 5.424, 13.627], [2.082, 4.79, 7.278], [4.171, 7.804, 8.236], [0.012, 1.104, 6.95], [3.018, 2.495, 11.6], [4.382, 6.175, 7.955], [0.307, 8.926, 5.958], [2.952, 1.602, 7.433], [7.98, 1.944, 12.616], [9.246, 8.44, 11.411], [6.359, 3.911, 13.588], [5.132, 7.778, 12.009], [5.263, 8.869, 7.6], [9.921, 3.039, 11.252], [9.169, 9.935, 12.016], [6.665, 4.502, 8.748], [3.845, 8.566, 11.364], [1.778, 2.919, 9.167], [0.81, 10.486, 6.061], [1.229, 7.65, 12.947], [8.231, 9.89, 6.195], [7.19, 8.089, 15.267], [6.552, 7.904, 11.192], [2.532, 7.929, 12.046], [1.295, 0.578, 12.119], [0.596, 0.721, 8.448], [6.554, 2.712, 12.477], [0.581, 2.8, 13.803], [3.448, 6.298, 5.587], [4.139, 8.991, 5.297], [7.947, 7.573, 12.01], [2.718, 0.864, 11.49], [6.253, 3.251, 10.985], [2.056, 1.378, 8.766], [3.789, 10.131, 11.911], [9.311, 8.301, 9.792], [0.91, 8.714, 14.064], [6.601, 6.772, 10.022], [5.571, 1.499, 12.924], [10.266, 4.296, 10.358], [3.467, 5.063, 12.132], [1.498, 8.148, 5.167], [10.365, 4.466, 8.754], [1.899, 2.746, 14.725], [6.758, 9.815, 5.536], [2.825, 8.132, 7.378], [5.544, 3.619, 9.579], [8.307, 6.558, 8.047], [2.994, 7.885, 5.77], [3.908, 8.217, 9.78], [2.801, 0.561, 9.885], [2.862, 4.041, 11.019], [8.932, 0.849, 6.586], [-0.07, 7.452, 11.992], [9.318, 9.075, 5.269], [3.603, 5.219, 6.848], [0.397, 2.699, 6.839], [4.455, 2.186, 7.234], [5.073, 0.924, 6.397], [4.039, 4.211, 9.86], [1.325, 4.715, 10.861], [5.297, 2.321, 8.633], [10.45, 8.149, 7.376], [1.056, 3.74, 7.948], [6.645, 9.482, 10.922], [9.045, 8.014, 8.206], [8.076, 9.159, 7.628], [1.912, 5.687, 23.619], [7.366, 6.534, 14.782], [8.908, 5.687, 23.616], [8.862, 8.428, 18.29], [7.221, 7.202, 18.042], [3.627, 6.036, 19.56], [10.063, 10.13, 17.781], [7.248, 0.662, 19.477], [8.901, 2.877, 23.675], [1.907, 0.436, 23.625], [0.159, 1.728, 23.253], [0.163, 0.475, 21.67], [9.03, 3.273, 18.534], [8.914, 9.566, 22.156], [8.913, 0.438, 23.627], [0.158, 3.201, 21.867], [3.66, 6.976, 23.252], [9.334, 0.57, 14.892], [8.57, 8.59, 16.076], [5.409, 8.126, 23.679], [7.169, 5.871, 19.562], [5.405, 0.436, 23.612], [2.074, 8.631, 18.2], [7.168, 0.469, 21.669], [1.911, 4.314, 22.148], [8.922, 4.564, 20.078], [1.883, 4.604, 19.98], [3.93, 9.89, 17.991], [5.225, 3.485, 18.179], [5.515, 9.826, 20.003], [8.905, 4.312, 22.15], [7.146, 5.723, 21.669], [0.202, 6.067, 19.558], [3.897, 0.626, 19.499], [0.015, 4.718, 18.022], [5.403, 4.316, 22.152], [1.912, 2.879, 23.676], [0.215, 7.573, 18.047], [1.91, 8.129, 23.678], [1.893, 10.127, 19.766], [0.451, 2.25, 18.695], [3.346, 2.251, 18.485], [7.164, 8.447, 21.867], [5.343, 3.767, 16.156], [5.405, 5.684, 23.63], [8.869, 9.726, 20.0], [3.648, 0.467, 21.664], [1.774, 9.342, 16.44], [5.411, 9.558, 22.148], [5.402, 2.877, 23.676], [1.942, 7.181, 19.834], [3.661, 8.443, 21.859], [7.189, 4.336, 18.201], [3.655, 1.727, 23.245], [1.846, 3.587, 18.073], [3.657, 3.191, 21.851], [5.321, 4.561, 19.962], [7.159, 6.976, 23.254], [0.163, 8.447, 21.857], [0.164, 5.724, 21.664], [7.152, 3.197, 21.857], [-0.023, 0.546, 19.52], [0.163, 6.98, 23.247], [1.912, 9.565, 22.15], [3.664, 5.72, 21.668], [5.484, 8.428, 18.207], [8.852, 1.831, 19.983], [7.146, 9.816, 17.954], [7.155, 1.73, 23.248], [8.915, 8.127, 23.679], [3.658, 7.41, 17.937], [8.924, 7.046, 19.824], [3.799, 9.432, 14.889], [5.806, 8.16, 16.152], [4.87, 2.282, 14.749], [3.602, 4.755, 17.979], [7.693, 0.455, 16.156], [10.098, 1.458, 12.665], [4.117, 6.29, 14.38], [7.201, 10.455, 12.581], [6.973, 9.25, 14.149], [-0.047, 9.604, 15.609], [1.482, 3.067, 16.241], [2.963, 1.508, 14.666], [7.914, 1.803, 17.646], [5.416, 7.075, 19.756], [9.211, 5.16, 13.283], [1.506, 6.153, 13.618], [5.624, 1.819, 19.322], [5.856, 0.945, 15.667], [5.747, 5.338, 14.951]]}, "run_times": ["melt and quench of 2 cells with the learned potential PET-MAD, 64 runs (163 atoms): 2,089 to 5,390 s each on 4 vCPUs (AMD EPYC, Intel Xeon).", "r²SCAN relaxation, 128 runs (163 atoms): 116 to 1,160 s each on 16 vCPUs (AMD EPYC, Intel Xeon).", "HSE06 single point, 4 runs (163 atoms): 442 to 1,558 s each on 16 vCPUs (AMD EPYC, Intel Xeon)."]}